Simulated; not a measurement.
{"material": "amorphous InGaZnO₄", "defect": "In in place of Ga", "method": "These results are calculated by density functional theory, in the hybrid HSE06 unless a key names another functional. The film is modelled by 6 periodic cells, with no surface, which were chosen from 8 for a low energy and a wide gap. First the learned potential PET-MAD-S 1.6 quenched them from the melt at about 60 K/ps, with springs to keep hot anions from pairing. r²SCAN then aged each by keeping whichever of over 100 local disturbances lowered it, and r²SCAN+rVV10 relaxed it to zero stress. Plain r²SCAN then relaxed its atoms once more. Each site is a random Ga atom of a cell. The film only relaxes about the defect, and isn't melted or annealed with it, so an impurity that was there during growth may be bonded otherwise. Our plane-wave PAW DFT code relaxed each charge at fixed volume and spin, first in r²SCAN (500 eV) from distorted starts and from the neighbouring charges' structures, and then in HSE06 (450 eV) from the best of those, at the k-point (¼, ¼, ¼), with Γ too for the band edges. Spin–orbit coupling and zero-point motion are left out. Charged cells have Kumagai and Oba's correction, and vertical levels that of Gake et al., both in our own code, with the film's dielectric constants from perturbation theory in r²SCAN, at Γ in one to three of its cells.", "known_error": "In our tests, mostly on vacancies, H and main-group guests in oxides and nitrides, a site's thermodynamic level in HSE06 moved by 0.05 eV in VASP at the same structures (root mean square), by 0.2 in a cell four times as large, and by 0.2 with 60% more starts, which moved a mean of six sites by 0.1. Most hardly moved, and a few by 1 eV or more. Those starts moved HSE06's vertical levels by 0.4 eV, and formation energies in both HSE06 and r²SCAN by 0.2, apart from two sites in Si₃N₄. Where we compared them, HSE06's gaps of such cells lay from about 1.5 eV under measured ones (SiO₂ and AlN) to about 1 over (Nb₂O₅), so whether a level near an edge is in a real film's gap isn't settled.", "check_against_measurements": "In HSE06, eleven vertical levels in amorphous oxides were 0.9 eV from measured absorption, photoemission and detrapping energies (root mean square), which misses our bar of 0.6, though an absorption also has the attraction that these leave out. The error in a change was 1.2 eV, against 2.1 for predicting none. HSE06's thermodynamic levels in two silicate glasses failed against redox potentials in melts: under 80% of pairs were in order, and changes were worse than predicting none. A melt compensates each charge and these cells don't, and the errors follow the defect's charge, by about 1 eV for each unit.", "definitions": "A level is the Fermi level at which two relaxed charges are equal in energy, whatever barrier lies between them. A vertical level keeps the atoms of its first charge, and has no attraction between electron and hole. Each method's edges are its own highest filled and lowest empty levels of the same cell with nothing added. They can be tail states, and they and the film's own traps can lie on the miscoordinated atoms that a fast quench leaves. U is the level at which a charge gains an electron less that at which it loses one. It is given only at sites where every carrier is on or beside the defect, and the spin on the In changes in both steps with no bond between anions made or broken, so its mean needn't be the difference of the mean levels. A carrier counts as spread if under about half of it lies in a sphere of 15 atoms' volume. So small a cell can't hold a shallow, hydrogen-like state. A state with no unpaired electron is spin-restricted. Each method has its own state of each charge, which is the lowest that it found, except that one with a spread carrier has to be 0.7 eV lower to count, and one with a carrier trapped elsewhere 0.5 eV. Charges that weren't tried can be lower, as the film itself can trap further carriers. A bond is any contact within 0.45 Å of the covalent radii's sum that no third atom bridges at over 80°. Formation energies have the Fermi level at the method's own valence edge, and exchange atoms with tetragonal In and α-Ga. They leave out what the glass itself gained, where undoing the defect shows a gain. If the In held all the change, its formal valence would be the charge plus 3. An atom's spin or share is that in its Voronoi cell.", "charges_tried": ["+1", "0", "−1", "−2"], "site": "4 of 6", "place_angstrom": [5.27, 1.11, 8.09], "bonds_of_the_Ga_that_was_there_in_r2scan": "O at 1.81, O at 1.83, O at 1.90, O at 1.92 Å", "the_host_cells_atoms_by_number_of_bonds_in_r2scan": {"Ga": {"4": 9, "5": 5, "6": 1}, "In": {"5": 5, "6": 10}, "O": {"3": 24, "4": 36}, "Zn": {"4": 11, "5": 4}}, "structure_before_relaxing_made_from_the_r2scan_host": {"lattice_angstrom": [[10.903, -0.011, -0.027], [-0.012, 10.698, -0.102], [-0.027, -0.1, 10.955]], "positions_angstrom": {"Ga1": [5.69, 5.49, 4.15], "Ga2": [9.83, 1.01, 4.79], "Ga3": [9.52, 4.23, 11.1], "Ga4": [4.11, -0.54, 3.29], "Ga5": [3.78, 9.61, 0.17], "Ga6": [2.34, 6.7, 9.95], "Ga7": [9.78, 8.36, 5.24], "Ga8": [8.16, 7.44, -0.08], "Ga9": [10.02, 4.22, 5.88], "Ga10": [1.46, 1.82, 6.13], "Ga11": [1.55, 4.39, 7.52], "Ga12": [-0.01, 6.71, 0.47], "Ga13": [7.14, 2.9, 5.71], "Ga14": [5.01, 8.21, 5.47], "In15": [8.59, 1.51, 8.51], "In16": [2.72, 9.09, 8.07], "In17": [6.26, 4.55, 12.26], "In18": [7.21, 10.22, 10.59], "In19": [3.75, 6.66, 1.92], "In20": [1.58, 0.93, 1.96], "In21": [7.14, 10.53, 5.3], "In22": [9.68, 1.56, 0.81], "In23": [7.26, 4.57, 8.95], "In24": [11.16, 9.44, 10.3], "In25": [0.88, 8.36, 2.6], "In26": [9.12, 5.59, 3.28], "In27": [4.13, 5.8, 7.1], "In28": [4.2, 4.17, -1.23], "In29": [3.87, 2.98, 3.33], "O30": [9.85, 7.59, 10.16], "O31": [3.21, 2.49, 10.66], "O32": [10.76, 5.06, 7.33], "O33": [8.02, 0.63, 1.49], "O34": [9.54, 3.87, 1.92], "O35": [7.96, 1.67, 4.49], "O36": [6.08, 3.6, 10.45], "O37": [9.01, 0.54, 6.68], "O38": [3.69, 0.23, 8.37], "O39": [5.23, 7.38, 3.78], "O40": [9.3, 10.7, 9.89], "O41": [10.69, 9.85, 1.39], "O42": [1.63, 2.57, 7.81], "O43": [3.7, 7.79, 6.78], "O44": [4.45, 4.93, 2.85], "O45": [3.91, 9.66, 4.97], "O46": [2.21, 10.51, 0.02], "O47": [7.72, 8.63, 1.25], "O48": [5.56, 3.63, 4.93], "O49": [2.52, 4.99, 6.0], "O50": [9.61, 8.48, 7.1], "O51": [2.04, 9.99, 3.12], "O52": [8.32, 4.37, 5.25], "O53": [5.74, 2.71, 2.07], "O54": [2.07, 6.73, 3.03], "O55": [0.3, 5.04, -0.19], "O56": [-0.04, 4.95, 4.36], "O57": [3.71, 8.11, 9.82], "O58": [3.05, 5.4, 11.16], "O59": [10.59, 1.43, 3.07], "O60": [8.25, 6.23, 7.98], "O61": [0.65, 8.06, 4.85], "O62": [8.11, 5.48, 10.88], "O63": [6.79, 0.59, 8.94], "O64": [1.24, 7.59, 8.7], "O65": [5.65, 6.68, 0.85], "O66": [0.68, 2.01, 0.3], "O67": [3.73, 1.06, 2.41], "O68": [1.96, 3.17, 2.44], "O69": [5.79, 6.15, 5.9], "O70": [6.55, 8.85, 6.33], "O71": [7.79, 3.18, 7.49], "O72": [5.41, 5.67, 8.77], "O73": [10.7, 2.55, 5.58], "O74": [2.7, 5.26, 8.66], "O75": [1.02, 10.36, 8.58], "O76": [4.71, 2.93, 8.02], "O77": [8.9, 2.84, 10.13], "O78": [7.13, 5.43, 2.98], "O79": [0.73, 0.15, 5.84], "O80": [7.06, 8.27, 9.62], "O81": [9.15, 9.87, 4.26], "O82": [2.93, 2.13, 5.09], "O83": [6.08, 10.27, 3.39], "O84": [8.66, 7.05, 4.75], "O85": [10.09, 7.01, 2.05], "O86": [5.94, 1.32, 6.31], "O87": [4.17, 8.82, 1.79], "O88": [1.47, 7.77, 0.44], "O89": [5.23, 10.69, 0.02], "Zn90": [7.69, 8.19, 7.76], "Zn91": [10.29, 6.86, 8.16], "Zn92": [1.55, 6.1, 4.72], "Zn93": [0.2, 3.35, 3.21], "Zn94": [1.78, 3.77, 0.58], "Zn95": [10.51, 10.23, 7.29], "Zn96": [5.43, 7.18, 9.97], "Zn97": [4.33, 2.7, 6.2], "Zn98": [8.96, 9.74, 2.29], "Zn99": [1.98, 9.57, 5.04], "Zn100": [7.74, 6.07, 6.13], "Zn101": [6.83, 1.35, 2.84], "Zn102": [2.18, 1.23, 9.48], "Zn103": [4.72, 1.74, 0.7], "Zn104": [6.16, 8.3, 2.34], "In105": [5.27, 1.11, 8.09]}}, "gap_in_hse06_ev": 2.78, "gap_in_r2scan_ev": 1.63, "levels": [{"charges": "+1/0", "above_valence_edge_in_hse06_ev": 0.35, "below_conduction_edge_in_hse06_ev": 2.44, "above_valence_edge_in_r2scan_ev": -0.34, "notes_on_hse06": ["Here the spin changes on the atoms beside the In, and hardly on the In itself."]}, {"charges": "0/−1", "above_valence_edge_in_hse06_ev": null, "below_conduction_edge_in_hse06_ev": null, "notes_on_hse06": ["Here there is no value, as a carrier is spread over the cell at charge −1."]}, {"charges": "−1/−2", "above_valence_edge_in_hse06_ev": null, "below_conduction_edge_in_hse06_ev": null, "notes_on_hse06": ["Here there is no value, as a carrier is spread over the cell at charge −1 and −2."]}], "vertical_levels": [{"from_charge": "+1", "to_charge": "0", "above_valence_edge_in_hse06_ev": 1.85, "below_conduction_edge_in_hse06_ev": 0.93}], "states_in_hse06": [{"charge": "+1", "unpaired_electrons": 1, "carriers": "on or beside the defect", "lowest_of_the_charges_tried_at_fermi_levels": "below 0.35 eV", "formation_energy_in_r2scan_ev": 1.34, "correction_included_in_hse06_ev": 0.24, "bonds_of_the_added_In": "O at 1.99, O at 2.05, O at 2.16, O at 2.19, O at 2.45 Å", "atoms_with_most_spin": [{"atom": "O38", "spin": 0.93, "from_the_added_atom_angstrom": 2.2, "bonds": "In at 2.14, In at 2.16 Å"}], "other_minima": [{"uncorrected_energy_over_this_in_hse06_ev": -0.23, "unpaired_electrons": 1, "carriers": "some trapped elsewhere in the film"}], "unpaired_electrons_tried_in_either_method": [1], "starts": {"HSE06": 4, "r²SCAN": 14}, "largest_force_ev_per_angstrom": 0.007, "relaxed_positions_of_atoms_that_moved_over_0.15_angstrom": {"In16": [2.58, 8.89, 8.0], "O37": [9.13, 0.63, 6.69], "O38": [3.65, 0.02, 7.72], "O40": [9.44, 10.72, 9.98], "O63": [7.11, 0.29, 8.83], "O71": [7.69, 3.12, 7.6], "O76": [4.53, 2.96, 8.02], "O87": [4.3, 8.92, 1.67], "O89": [5.14, 10.87, -0.44], "Zn97": [4.4, 2.53, 6.17], "Zn102": [1.75, 1.41, 9.68], "In105": [5.36, 1.13, 8.42]}}, {"charge": "0", "unpaired_electrons": 0, "lowest_of_the_charges_tried_at_fermi_levels": "above 0.35 eV", "formation_energy_in_r2scan_ev": 1.0, "bonds_of_the_added_In": "O at 1.99, O at 2.00, O at 2.11, O at 2.14 Å", "unpaired_electrons_tried_in_either_method": [0], "starts": {"HSE06": 1, "r²SCAN": 8}, "largest_force_ev_per_angstrom": 0.022, "relaxed_positions_of_atoms_that_moved_over_0.15_angstrom": {"O38": [3.46, 0.2, 8.34], "O63": [7.0, 0.39, 8.89], "O76": [4.64, 3.08, 7.97], "O89": [5.22, 10.76, -0.18], "In105": [5.25, 1.08, 8.26]}}, {"charge": "−1", "unpaired_electrons": 1, "carriers": "some spread over the cell", "bonds_of_the_added_In": "O at 1.99, O at 2.00, O at 2.12, O at 2.15 Å", "atoms_with_most_spin": [{"atom": "In16", "spin": 0.04, "from_the_added_atom_angstrom": 3.8, "bonds": "O at 2.05, O at 2.09, O at 2.16, O at 2.20, O at 2.24 Å"}], "unpaired_electrons_tried_in_either_method": [1], "starts": {"HSE06": 2, "r²SCAN": 11}, "largest_force_ev_per_angstrom": 0.022, "relaxed_positions_of_atoms_that_moved_over_0.15_angstrom": {"O38": [3.46, 0.21, 8.34], "O63": [7.01, 0.4, 8.88], "O76": [4.64, 3.11, 7.95], "O89": [5.22, 10.76, -0.18], "In105": [5.25, 1.11, 8.28]}}, {"charge": "−2", "unpaired_electrons": 0, "carriers": "some spread over the cell", "bonds_of_the_added_In": "O at 1.99, O at 2.01, O at 2.14, O at 2.16 Å", "other_minima": [{"uncorrected_energy_over_this_in_hse06_ev": 0.48, "unpaired_electrons": 2}], "unpaired_electrons_tried_in_either_method": [0, 2], "starts": {"HSE06": 2, "r²SCAN": 19}, "largest_force_ev_per_angstrom": 0.041, "relaxed_positions_of_atoms_that_moved_over_0.15_angstrom": {"O38": [3.48, 0.22, 8.37], "O63": [7.02, 0.42, 8.88], "O76": [4.63, 3.16, 7.93], "O89": [5.23, 10.77, -0.18], "In105": [5.26, 1.15, 8.3]}}]}